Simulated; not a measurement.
{"series": "Wet etching of Si(OH)₃–CH₂SiH₃, with 6 further water molecules", "what_changes": "the etchant", "about": "These values are gathered from the members' own records, and the series may have further members that aren't given here. A pair of members is compared in the methods that have both. The methods disagree on it if two put it in opposite orders, each by more than any stated margin, and it's otherwise too close to tell if one is within that margin. Signs are counted likewise. A percentage is null where the mean size is within the margin. Agreement between methods doesn't show that they're right.", "quantities": [{"quantity": "the free-energy barrier at 25 °C, in kJ/mol, as the largest rise from the separate reactants, their complex or an intermediate", "methods_and_checks": ["Each cluster is a free molecule, whose name gives the bond that breaks after a dash, or as atoms 1 and 2 of its SMILES, and one step's rate isn't a film's etch rate. The functionals' values are def2-TZVPD single points by PySCF 2.15.1, in SMD water unless another continuum is named, on B3LYP-D4's structures, which a learned potential proposed, and with B3LYP-D4's vibrations. Any CCSD(T) is Psi4 1.11's DLPNO, with MP2's correction to the basis limit and ωB97M-V's solvation. The separate reactants are the cluster alone, and the etchant with its waters, each at 1 mol/L but for water, which is pure. Every method's barrier is along the path whose top is the lowest found by ωB97M-V, though it may start from a minimum beside that path, and every method's highest free energy is on that same path, which needn't be the lowest by the other methods. These calculations missed their check against measurements. ωB97M-V's barriers are 13 kJ/mol (17%) off on average for molecules in water, and order 49 of 53 clearly different pairs rightly, but its differences are about as far off as the measured ones are large. Against films' etch rates it's 27 kJ/mol (30%) off for Si, Ge and their compounds, and 44 (54%) too low for metals' oxides. It orders only 24 of 35 clear pairs of films rightly, and wrongly makes nitride faster than silica in dilute HF, and Ge slower than Si in H₂O₂.", {"for": ["OH⁻", "H₃O⁺ (hydrolysis)"], "about": "Water's own path also runs in such a bath, so a barrier above water's doesn't mean that this etchant slows the step."}, {"for": ["H₃O⁺ (hydrolysis)"], "about": "H₃O⁺ has to stay beside the bond, and one of its own few waters attacks, so its barrier is probably higher than in a bath. "}], "members": [{"member": "water", "note": "Associative.", "ωB97M-V": 176.7, "PBE0-D3(BJ)": 166.2, "r²SCAN-D4": 158.5, "LC-ωPBE-D3(BJ)": 185.3, "ωB97M-V in C-PCM": 185.3}, {"member": "OH⁻", "note": "Associative. Its record lists a doubt.", "ωB97M-V": 110.6, "PBE0-D3(BJ)": 116.5, "r²SCAN-D4": 114.0, "LC-ωPBE-D3(BJ)": 124.5, "ωB97M-V in C-PCM": 109.0}, {"member": "H₃O⁺ (hydrolysis)", "note": "Direct.", "PBE0-D3(BJ)": 150.3, "r²SCAN-D4": 142.1, "LC-ωPBE-D3(BJ)": 163.3, "ωB97M-V in C-PCM": 159.3}, {"member": "HF", "note": "Dissociative.", "ωB97M-V": 159.6, "PBE0-D3(BJ)": 154.3, "r²SCAN-D4": 137.6, "LC-ωPBE-D3(BJ)": 165.5, "ωB97M-V in C-PCM": 166.4}, {"member": "F⁻", "note": "Associative.", "ωB97M-V": 148.7, "PBE0-D3(BJ)": 141.9, "r²SCAN-D4": 135.5, "LC-ωPBE-D3(BJ)": 166.6, "ωB97M-V in C-PCM": 135.6}, {"member": "HF₂⁻", "note": "Associative.", "ωB97M-V": 151.1, "PBE0-D3(BJ)": 143.7, "r²SCAN-D4": 139.6, "LC-ωPBE-D3(BJ)": 162.7, "ωB97M-V in C-PCM": 146.5}]}, {"quantity": "the path's highest free energy above the separate reactants at 25 °C, in kJ/mol", "methods_and_checks": ["Each cluster is a free molecule, whose name gives the bond that breaks after a dash, or as atoms 1 and 2 of its SMILES, and one step's rate isn't a film's etch rate. The functionals' values are def2-TZVPD single points by PySCF 2.15.1, in SMD water unless another continuum is named, on B3LYP-D4's structures, which a learned potential proposed, and with B3LYP-D4's vibrations. Any CCSD(T) is Psi4 1.11's DLPNO, with MP2's correction to the basis limit and ωB97M-V's solvation. The separate reactants are the cluster alone, and the etchant with its waters, each at 1 mol/L but for water, which is pure. Every method's barrier is along the path whose top is the lowest found by ωB97M-V, though it may start from a minimum beside that path, and every method's highest free energy is on that same path, which needn't be the lowest by the other methods. These calculations missed their check against measurements. ωB97M-V's barriers are 13 kJ/mol (17%) off on average for molecules in water, and order 49 of 53 clearly different pairs rightly, but its differences are about as far off as the measured ones are large. Against films' etch rates it's 27 kJ/mol (30%) off for Si, Ge and their compounds, and 44 (54%) too low for metals' oxides. It orders only 24 of 35 clear pairs of films rightly, and wrongly makes nitride faster than silica in dilute HF, and Ge slower than Si in H₂O₂.", {"for": ["OH⁻", "H₃O⁺ (hydrolysis)"], "about": "Water's own path also runs in such a bath, so a barrier above water's doesn't mean that this etchant slows the step."}, {"for": ["H₃O⁺ (hydrolysis)"], "about": "H₃O⁺ has to stay beside the bond, and one of its own few waters attacks, so its barrier is probably higher than in a bath. "}], "members": [{"member": "water", "ωB97M-V": 176.7, "PBE0-D3(BJ)": 166.2, "r²SCAN-D4": 158.5, "LC-ωPBE-D3(BJ)": 185.3, "ωB97M-V in C-PCM": 185.3}, {"member": "OH⁻", "ωB97M-V": 99.1, "PBE0-D3(BJ)": 100.6, "r²SCAN-D4": 95.2, "LC-ωPBE-D3(BJ)": 118.8, "ωB97M-V in C-PCM": 91.1}, {"member": "H₃O⁺ (hydrolysis)", "PBE0-D3(BJ)": 150.3, "r²SCAN-D4": 142.1, "LC-ωPBE-D3(BJ)": 163.3, "ωB97M-V in C-PCM": 159.3}, {"member": "HF", "ωB97M-V": 159.6, "PBE0-D3(BJ)": 154.3, "r²SCAN-D4": 137.6, "LC-ωPBE-D3(BJ)": 165.5, "ωB97M-V in C-PCM": 166.4}, {"member": "F⁻", "ωB97M-V": 148.7, "PBE0-D3(BJ)": 141.9, "r²SCAN-D4": 135.5, "LC-ωPBE-D3(BJ)": 166.6, "ωB97M-V in C-PCM": 135.6}, {"member": "HF₂⁻", "ωB97M-V": 151.1, "PBE0-D3(BJ)": 143.7, "r²SCAN-D4": 139.6, "LC-ωPBE-D3(BJ)": 162.7, "ωB97M-V in C-PCM": 146.5}]}, {"quantity": "the free energy of the whole reaction with the neutral reagent, between separate molecules with no explicit water at 25 °C, in kJ/mol", "methods_and_checks": ["Each cluster is a free molecule, whose name gives the bond that breaks after a dash, or as atoms 1 and 2 of its SMILES, and one step's rate isn't a film's etch rate. The functionals' values are def2-TZVPD single points by PySCF 2.15.1, in SMD water unless another continuum is named, on B3LYP-D4's structures, which a learned potential proposed, and with B3LYP-D4's vibrations. Any CCSD(T) is Psi4 1.11's DLPNO, with MP2's correction to the basis limit and ωB97M-V's solvation. The separate reactants are the cluster alone, and the etchant with its waters, each at 1 mol/L but for water, which is pure.", "Against eight measured equilibria, ωB97M-V's net reactions are 28 kJ/mol (109%) too favourable for the four in which HF replaces a borate's OH, and 6 (47%) off on average for the rest.", {"for": ["HF"], "about": "Against the NBS tables (Wagman et al., J. Phys. Chem. Ref. Data 11, Suppl. 2, 1982), ωB97M-V in SMD hydrates a lone HF 14 kJ/mol (43%) too weakly, and a water 4 kJ/mol (16%) too strongly, which by itself makes the side with HF too high."}], "members": [{"member": "water", "ωB97M-V": -95.7, "PBE0-D3(BJ)": -90.2, "r²SCAN-D4": -100.4, "LC-ωPBE-D3(BJ)": -89.5, "CCSD(T)": -96.1, "ωB97M-V in C-PCM": -101.7}, {"member": "HF", "ωB97M-V": -129.9, "PBE0-D3(BJ)": -123.0, "r²SCAN-D4": -136.6, "LC-ωPBE-D3(BJ)": -122.5, "CCSD(T)": -131.2, "ωB97M-V in C-PCM": -133.5}], "agreement": {"margin": 4.0, "all methods": {"on_each_member's_sign": {"agree": 2, "disagree": 0}, "on_each_pair's_order": {"agree": 1, "disagree": 0}}, "PBE0-D3(BJ) against ωB97M-V": {"on_each_member's_sign": {"agree": 2, "disagree": 0}, "on_each_pair's_order": {"agree": 1, "disagree": 0}, "mean_difference": 6.2, "mean_absolute_difference_as_percent_of_the_mean_size": 5.5, "mean_absolute_difference_in_changes_between_members_as_percent_of_their_mean_size": 4.1}, "r²SCAN-D4 against ωB97M-V": {"on_each_member's_sign": {"agree": 2, "disagree": 0}, "on_each_pair's_order": {"agree": 1, "disagree": 0}, "mean_difference": -5.7, "mean_absolute_difference_as_percent_of_the_mean_size": 5.1, "mean_absolute_difference_in_changes_between_members_as_percent_of_their_mean_size": 5.8}, "LC-ωPBE-D3(BJ) against ωB97M-V": {"on_each_member's_sign": {"agree": 2, "disagree": 0}, "on_each_pair's_order": {"agree": 1, "disagree": 0}, "mean_difference": 6.8, "mean_absolute_difference_as_percent_of_the_mean_size": 6.0, "mean_absolute_difference_in_changes_between_members_as_percent_of_their_mean_size": 3.5}, "CCSD(T) against ωB97M-V": {"on_each_member's_sign": {"agree": 2, "disagree": 0}, "on_each_pair's_order": {"agree": 1, "disagree": 0}, "mean_difference": -0.85, "mean_absolute_difference_as_percent_of_the_mean_size": 0.8, "mean_absolute_difference_in_changes_between_members_as_percent_of_their_mean_size": 2.6}, "ωB97M-V in C-PCM against ωB97M-V": {"on_each_member's_sign": {"agree": 2, "disagree": 0}, "on_each_pair's_order": {"agree": 1, "disagree": 0}, "mean_difference": -4.8, "mean_absolute_difference_as_percent_of_the_mean_size": 4.3, "mean_absolute_difference_in_changes_between_members_as_percent_of_their_mean_size": 7.0}}}]}